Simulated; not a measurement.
{"formula": "Ba2LaBiO6", "space_group": "C2/m", "property": "lattice thermal conductivity", "of": {"temperature_K": 300}, "method": {"name": "harmonic phonons by finite displacements in r²SCAN", "program": "Our DFT code for the forces and phonopy 4.13 for the interpolation, with our own scripts for the force constants and sums", "known_error": "In our tests of r²SCAN, 11 of 136 crystals with a measured structure had an imaginary mode, and in 7 crystals whose lowest mode was at 20i to 73i cm⁻¹, VASP's lay within 9 cm⁻¹ of it."}, "notes": ["Wavevectors q are in the reciprocal axes of the conventional cell.", "The vibrations are calculated without spin–orbit coupling, which can shift them with such heavy atoms.", "The remaining notes are on the crystal's structure and ground state.", "The gap in r²SCAN is typically 20 to 30% too narrow, by our tests."], "caution": "Some of these results are doubtful; see the notes after them.", "values": {"conductivity_W_per_m_K": null}, "structure": {"cell": {"a": 10.715, "b": 6.205, "c": 6.27, "beta": 125.11}, "sites": [["Ba", "4i", 0.2475, 0, 0.739], ["La", "2a", 0, 0, 0], ["Bi", "2d", 0, 0.5, 0.5], ["O", "4i", 0.266, 0, 0.1887], ["O", "8j", 0.043, 0.2613, 0.3099]], "relaxed_in": "r²SCAN", "starting_structure": "a calculated one from the Materials Project"}, "ground_state": {"method": "r²SCAN", "program": "our DFT code", "energy_above_hull_meV_per_atom": 0, "magnetic_order": "none"}, "notes_on_the_results": {"notes": ["No conductivity was calculated, since the Boltzmann equation needs every phonon to be real.", "There are imaginary modes at 1 of the 6 wavevectors that were calculated. The lowest calculated mode is 32i cm⁻¹ at the zone-boundary point q = (1, 0, 0). It has 54% of its kinetic energy on Ba and 46% on O. O moves furthest. So the crystal would distort at 0 K, unless zero-point motion prevents it. Heat can make such a structure stable, which harmonic phonons can't show."]}, "run_times": {"this_property": ["Our DFT code, r²SCAN single point, 23 runs (10 atoms, 128 k-points): 15 to 40 s each on 4 vCPUs, summing to 9.2 min.", "Our DFT code, r²SCAN single point, 62 runs (20 atoms, 64 k-points): 11 to 21 s each on 16 vCPUs (AMD EPYC), summing to 16 min.", "Our DFT code, r²SCAN DFPT permittivity and Born charges with their ground state (10 atoms, 96 k-points, further k-points of its own for the field's response): 19 s on 16 vCPUs (AMD EPYC).", "phonopy, phonon spectrum and thermal properties from given force constants (10 atoms): 5 s on 4 vCPUs (AMD EPYC).", "phonopy, phonon density of states from given force constants (10 atoms): 3 s on 4 vCPUs (AMD EPYC).", "Together these used 4.8 vCPU-hours."]}}